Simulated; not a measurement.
{"formula": "RuC4O4I2", "space_group": "C2/c", "property": "spin–orbit splittings at the band edges", "method": {"name": "r²SCAN with spin–orbit coupling", "program": "dft", "known_error": "In our tests on 11 semiconductors with no atom heavier than tellurium, r²SCAN's split-off energies were typically 5% under the measured ones (in Carrier and Wei, arXiv:cond-mat/0403409), while its gaps are usually too narrow, and its spin splittings have had only one test against measurement (Sakano et al., arXiv:1205.3005)."}, "notes": ["The bands, and so the gap, were made self-consistent with spin–orbit coupling, with no atom moved.", "The crystal has an inversion, which with time reversal keeps every level twofold, so no band's spins are split.", "Coordinates of k are in the reciprocal axes of the conventional cell.", "The remaining notes are on the crystal's structure and ground state.", "In a crystal of molecules, the gap in r²SCAN+rVV10 was typically 35 to 45% narrower than by G₀W₀ in our tests.", "With spin–orbit coupling a gap in r²SCAN+rVV10 is usually too narrow, so it needn't be nearer the real one than the gap without."], "values": {"r²SCAN_gap_without_the_coupling_eV": 2.58, "r²SCAN_gap_with_the_coupling_eV": 2.42, "valence_top_at": "near k = (0.35, 0, −0.08)", "conduction_bottom_at": "near k = (0.39, 0, 0.17)", "valence_spin_splitting_meV": 0, "valence_spin_splitting_coefficient_α_eV_Å": 0, "conduction_spin_splitting_meV": 0, "conduction_spin_splitting_coefficient_α_eV_Å": 0}, "structure": {"cell": {"a": 7.074, "b": 10.823, "c": 12.433, "beta": 93.05}, "sites": [["Ru", "4e", 0, 0.0067, 0.25], ["C", "8f", 0.1168, 0.1243, 0.1602], ["C", "8f", 0.2272, -0.0113, 0.3473], ["O", "8f", 0.1422, 0.5273, 0.5981], ["O", "8f", 0.1879, 0.1916, 0.1053], ["I", "8f", 0.1654, 0.1692, 0.6241]], "relaxed_in": "r²SCAN+rVV10", "starting_structure": "a calculated one from the Materials Project"}, "ground_state": {"method": "r²SCAN+rVV10", "program": "dft", "energy_above_hull_meV_per_atom": 133, "magnetic_order": "none"}, "notes_on_the_results": {"notes": ["Without the coupling, neither edge is a threefold level that lies clear of the other bands, so no split-off energy is given."]}, "run_times": {"this_property": ["r²SCAN single point (22 atoms, 24 k-points): 19 s on 4 vCPUs (Intel Xeon).", "r²SCAN single point (22 atoms, 96 k-points): 6 s on 16 vCPUs (AMD EPYC).", "r²SCAN single point with band energies, 2 runs (22 atoms, 24 k-points): 7 s (bands at 37 k-points) and 18 s (bands at 51 k-points) on 16 vCPUs.", "r²SCAN+SOC single point with band energies (22 atoms, 24 k-points, with a search for the band edges over many further k-points): 30 s on 16 vCPUs (Intel Xeon).", "Together these used 18 vCPU-minutes."]}}